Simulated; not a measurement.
{"formula": "YRh3P2", "space_group": "C2/m", "property": "plasma frequency and Fermi velocity", "method": {"name": "r²SCAN", "program": "The DFT code and BoltzTraP2 26.3.1", "known_error": "In our tests on 28 metals, its plasma frequencies missed the measured ones by 13% in the median and were mostly too high, most of all in the magnets Fe and FeSn, at 1.7 and 2.6 times the measured."}, "notes": ["BoltzTraP2 interpolated the bands from 614 irreducible k-points. The sums over the Fermi surface are at 300 K, without spin–orbit coupling. The plasma frequency is Drude's, unscreened. All electrons are taken to have one mean free path λ, which isn't calculated. Correlations that make electrons heavier are left out."], "caution": "The crystal's structure or ground state is in some doubt; see the notes after the results.", "structure": {"cell": {"a": 15.686, "b": 3.849, "c": 9.601, "beta": 107.49}, "sites": [["Y", "2a", 0, 0, 0], ["Y", "4i", 0.1541, 0, 0.6929], ["Rh", "2d", 0, 0.5, 0.5], ["Rh", "4i", 0.0408, 0, 0.324], ["Rh", "4i", 0.2226, 0, 0.3942], ["Rh", "4i", 0.3227, 0, 0.048], ["Rh", "4i", 0.3724, 0, 0.7943], ["P", "4i", 0.1988, 0, 0.1333], ["P", "4i", 0.3626, 0, 0.5491], ["P", "4i", 0.4605, 0, 0.2214]], "relaxed_in": "r²SCAN", "starting_structure": "a calculated one from the Alexandria database"}, "values": {"plasma_frequency_eV": 2.24, "rms_fermi_velocity_1e5_m_per_s": 3.36, "resistivity_times_mean_free_path_1e-16_ohm_m2": 35.6, "lowest_plasma_frequency_eV": 1.2, "highest_plasma_frequency_eV": 2.66, "resistivity_times_mean_free_path_along_best_axis_1e-16_ohm_m2": 25.9, "resistivity_times_mean_free_path_along_worst_axis_1e-16_ohm_m2": 99.4}, "ground_state": {"method": "r²SCAN", "program": "dft", "energy_above_hull_meV_per_atom": 13, "magnetic_order": "none"}, "notes_on_the_results": {"notes": ["The plasma frequency is 2.66 eV at 4° from a, 2.57 along b and 1.20 at 4° from the normal to the ab plane, with a root mean square of 2.24. On their own k-mesh, these sums have 0.26 states per eV and atom at the Fermi level.", "The resistivity times λ is 25.9 × 10⁻¹⁶ Ω m² along b, 28.1 at 4° from a and 99.4 at 4° from the normal to the ab plane, with a harmonic mean of 35.6.", "The remaining notes are on the crystal's structure and ground state.", "The crystal lies 13 meV per atom above another structure of this formula, one built by analogy with a form of YCo₃P₂, in space group Pmmn."]}, "run_times": {"this_property": ["r²SCAN single point with band energies, 5 runs (18 atoms, 180 k-points): from 21 s (bands at 82 k-points) to 73 s (bands at 614 k-points) on 16 vCPUs (AMD EPYC), summing to 3.1 min.", "BoltzTraP2, band interpolation and Boltzmann transport, 3 runs (18 atoms, 6 bands): from 2 s (257 irreducible k-points) to 3 s (614 irreducible k-points) on 4 vCPUs (Intel Xeon), summing to 8 s.", "Together these used 50 vCPU-minutes."]}}